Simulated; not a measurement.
{"series": "addition to dangling bonds, as the site changes (reaction: SiCl₂(g) → SiCl₂*; crystal: Si; face: (001)-2×1; cover of the other sites: none; site's atoms: Ge and Ge)", "what_changes": "the site", "about": "These values are gathered from the members' own records, and the series may have further members that aren't given here. A pair of members is compared in the methods that have both. The methods disagree on it if two put it in opposite orders, each by more than any stated margin, and it's otherwise too close to tell if one is within that margin. Signs are counted likewise. A percentage is null where the mean size is within the margin. Agreement between methods doesn't show that they're right.", "quantities": [{"quantity": "the largest rise on the whole way from the reactants to the products, any desorption included, in eV", "methods_and_checks": ["Plane-wave PAW DFT on slabs in the DFT code, with no zero-point terms. A learned potential proposed the structures, r²SCAN+rVV10 converged them, and any other method is a single point on those. This sort of step missed our check against measurements. Against the measured activation energy of acetylene's sticking on Si(001), with zero-point terms added and the lowest of our mechanisms, r²SCAN+rVV10 was 0.50 eV too low (311% of its size). On the same structures the error was 0.48 eV (302%) in HSE06-D3(BJ), 0.41 eV (255%) in rev-vdW-DF2, 0.01 eV (6%) in RPBE. An apparent activation energy of sticking is only a rough measure of the saddle's energy from the gas. RPBE has no dispersion term, so can put a state that dispersion binds, as it does a large adsorbed molecule, far too high. The methods' agreement is therefore also counted without it."], "members": [{"member": "at neighbouring atoms of two dimers in one row (bare Ge and bare Ge)", "note": "No saddle was found. Its own record lists a doubt.", "r²SCAN+rVV10": 0.0}, {"member": "at the two atoms of one dimer (bare Ge and bare Ge)", "note": "No saddle was found.", "r²SCAN+rVV10": 0.0}]}, {"quantity": "the reaction energy, in eV", "methods_and_checks": ["Plane-wave PAW DFT on slabs in the DFT code, with no zero-point terms. A learned potential proposed the structures, r²SCAN+rVV10 converged them, and any other method is a single point on those. This sort of step missed our check against measurements. Against the measured activation energy of acetylene's sticking on Si(001), with zero-point terms added and the lowest of our mechanisms, r²SCAN+rVV10 was 0.50 eV too low (311% of its size). On the same structures the error was 0.48 eV (302%) in HSE06-D3(BJ), 0.41 eV (255%) in rev-vdW-DF2, 0.01 eV (6%) in RPBE. An apparent activation energy of sticking is only a rough measure of the saddle's energy from the gas. RPBE has no dispersion term, so can put a state that dispersion binds, as it does a large adsorbed molecule, far too high. The methods' agreement is therefore also counted without it."], "members": [{"member": "at neighbouring atoms of two dimers in one row (bare Ge and bare Ge)", "note": "Its own record lists a doubt.", "r²SCAN+rVV10": -2.39, "HSE06-D3(BJ)": -2.41, "rev-vdW-DF2": -1.74, "RPBE": -1.15}, {"member": "at the two atoms of one dimer (bare Ge and bare Ge)", "r²SCAN+rVV10": -2.26, "HSE06-D3(BJ)": -2.26, "rev-vdW-DF2": -1.74, "RPBE": -1.19}], "agreement": {"margin": 0.03, "all methods but RPBE": {"on_each_member's_sign": {"agree": 2, "disagree": 0}, "on_each_pair's_order": {"agree": 0, "disagree": 0, "too_close_to_tell": 1}}, "all methods": {"on_each_member's_sign": {"agree": 2, "disagree": 0}, "on_each_pair's_order": {"agree": 0, "disagree": 1}}, "HSE06-D3(BJ) against r²SCAN+rVV10": {"on_each_member's_sign": {"agree": 2, "disagree": 0}, "on_each_pair's_order": {"agree": 1, "disagree": 0}, "mean_difference": -0.01, "mean_absolute_difference_as_percent_of_the_mean_size": 0.4, "mean_absolute_difference_in_changes_between_members_as_percent_of_their_mean_size": 15.4}, "rev-vdW-DF2 against r²SCAN+rVV10": {"on_each_member's_sign": {"agree": 2, "disagree": 0}, "on_each_pair's_order": {"agree": 0, "disagree": 0, "too_close_to_tell": 1}, "mean_difference": 0.585, "mean_absolute_difference_as_percent_of_the_mean_size": 25.2, "mean_absolute_difference_in_changes_between_members_as_percent_of_their_mean_size": 100.0}, "RPBE against r²SCAN+rVV10": {"on_each_member's_sign": {"agree": 2, "disagree": 0}, "on_each_pair's_order": {"agree": 0, "disagree": 1}, "mean_difference": 1.16, "mean_absolute_difference_as_percent_of_the_mean_size": 49.7, "mean_absolute_difference_in_changes_between_members_as_percent_of_their_mean_size": 130.8}}}]}